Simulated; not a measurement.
{"formula": "AlVWO6", "space_group": "P-31c", "property": "magnetic ground state among collinear orders", "method": {"name": "r²SCAN+U (U = 1 eV on V and 3 eV on W)", "program": "dft", "known_error": "On oxides and halides with a U in our tests, it told rightly whether a magnet has a net moment or is an antiferromagnet in 158 of 184, missed measured ordered moments by 0.3 μB on average, and gave an order to 10 of 11 that really have none. Its competing phases and elements may have used any of our builds. Put on one zero, their energies agreed within 0.13 meV per atom in nine of ten, but about one magnetic run in fifty ended in another state."}, "notes": ["The moments are spins alone, and a site's is that within a sphere whose radius is about 0.4 of its atom's shortest bond.", "The values with spin–orbit coupling rest on a further run, with no atom moved and the spins started along c. All the others leave it out.", "In our tests on oxides, the gap in r²SCAN with a U missed measured ones by 0.5 eV on average, and was about as often too wide as too narrow."], "caution": "Some of these results are doubtful; see the notes after them.", "values": {"magnetic_order": "antiferromagnetic", "kind_of_order_is_decided_in_this_method": true, "net_moment_μB_per_formula_unit": 0.0, "site_moments_μB": {"V": [1.59, -1.59]}, "with_spin_orbit": {"sizes_of_spin_moments_μB": {"V": 1.59}}, "without_it_on_the_same_k_points": {"sizes_of_spin_moments_μB": {"V": 1.59}}, "list_of_orders": [{"order": "the ground state's order (spins opposed in all of the V–V pairs at 4.38 Å and none at 4.91 Å)", "energy_meV_per_magnetic_atom": -2.0}, {"order": "spins opposed in all of the V–V pairs at 4.38 Å and 2/3 at 4.91 Å", "energy_meV_per_magnetic_atom": -1.9}, {"order": "spins opposed in half of the V–V pairs at 4.38 Å and none at 4.91 Å", "energy_meV_per_magnetic_atom": -1.0}, {"order": "spins opposed in half of the V–V pairs at 4.38 Å and 2/3 at 4.91 Å", "energy_meV_per_magnetic_atom": -0.9}, {"order": "parallel spins", "energy_meV_per_magnetic_atom": 0}]}, "structure": {"cell": {"a": 4.907, "c": 8.76}, "sites": [["Al", "2c", "1/3", "2/3", 0.25], ["V", "2b", 0, 0, 0], ["W", "2d", "2/3", "1/3", 0.25], ["O", "12i", 0.0028, 0.3464, 0.1327]], "relaxed_in": "r²SCAN+U (U = 1 eV on V and 3 eV on W)", "starting_structure": "a calculated one from the Alexandria database"}, "ground_state": {"method": "r²SCAN+U", "program": "dft", "energy_above_hull_meV_per_atom": 84}, "notes_on_the_results": {"notes": ["By their coarse meshes of k-points, the list's energies can be several meV off.", "Spins are opposed in all of the V–V pairs at 4.38 Å and in none at 4.91 Å. The spins form alternating (001) layers, 4.4 Å apart.", "This is the lowest state found from eight collinear starts. The list's distances and energies, per V, are from rougher runs with fewer k-points, on the structure relaxed from parallel spins. With the full k-points, and relaxed only where that promised a gain, this state lies 2.0 meV per V below parallel spins. Relaxing this order promised next to no gain, so its structure is the one to which the parallel start relaxed. The list leaves out further states, from +0.7 up.", "The electrons with a U may settle in several states, and this is the lowest that a search found in this cell."]}}